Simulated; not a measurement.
{"formula": "LaRhTe", "space_group": "P6_3/mmc", "property": "band gap", "method": {"name": "HSE06, without phonons or spin–orbit coupling, but for the values that name the coupling", "program": "dft", "known_error": "In our tests HSE06 closed several narrow gaps, of up to 0.3 eV, and an optical one of 0.75 eV. A zero can also be false where the real crystal has a lower symmetry."}, "notes": ["The calculation keeps the crystal's symmetry, so it could miss a gap that needs orbitals or charges to order, or atoms to pair."], "values": {"band_gap_eV": 0.0, "band_gap_with_spin_orbit_eV": 0.0}, "structure": {"cell": {"a": 4.526, "c": 8.32}, "sites": [["La", "2a", 0, 0, 0], ["Rh", "2c", "1/3", "2/3", 0.25], ["Te", "2d", "1/3", "2/3", 0.75]], "relaxed_in": "r²SCAN", "starting_structure": "a calculated one, made by putting other elements into a structure from the Materials Project or the Crystallography Open Database and relaxing it with the learned potential PET-OMat"}, "ground_state": {"method": "r²SCAN", "program": "dft", "energy_above_hull_meV_per_atom": 22, "band_gap_eV": 0.0, "band_gap_with_spin_orbit_eV": 0.0, "magnetic_order": "none"}, "notes_on_the_results": {"notes": ["When HSE06 is made self-consistent with spin–orbit coupling, there is still no gap."]}, "run_times": {"this_property": ["HSE06 single point, 2 runs (6 atoms, 144 k-points): 12 to 13 s each on 16 vCPUs (AMD EPYC).", "r²SCAN+SOC single point with band energies (6 atoms, 256 k-points, with a search for the band edges over many further k-points): 12 s on 16 vCPUs (Intel Xeon).", "HSE06+SOC single point (6 atoms, 144 k-points): 2.5 min on 16 vCPUs (Intel Xeon).", "Together these used 50 vCPU-minutes."]}}